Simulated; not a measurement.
{"formula": "Y2Ta2GeSi", "space_group": "P4mm", "property": "optical response and colour of a metal", "method": {"name": "r²SCAN", "program": "dft", "known_error": "In our tests on 21 metals, its reflectance near 633 nm missed the measured one by 4 percentage points in the median, but by 19 to 28 in copper, TiN and AuAl₂, and in an earlier test by 38 in VN."}, "notes": ["The spectrum is that of independent particles, without local fields or spin–orbit coupling. The free electrons' damping isn't calculated, but taken as 0.1 eV. The transitions between bands are smeared by 0.1 eV, and their lifetimes, which would smooth peaks and dips, are left out.", "A reflectance is a flat surface's at normal incidence, and the colour is that of its mirror reflection in daylight. They and ε are means over polarisations. The film is free-standing and has that mean ε, and the sunlight is AM1.5G. The sphere is far smaller than the wavelength, and a value for a range is a mean over photon energy.", "These are the figures of the magnetic order that is given, and can change much with that order. The plasma energy and colour can be far off if the moments are false.", "The lowest plasmon is taken as the first energy at which ε₁ rises through zero with an ε₂ under 2, or under 5 if that zero is sharp. The strongest peak of energy loss can lie far higher. Over 8 eV ε₁ often grazes zero, so the plasmon can be many eV wide, and another zero could have counted. Its energy hasn't been tested against measurement.", "The remaining notes are on the crystal's structure and ground state.", "r²SCAN can give a metal moments that are too large, or that the real one lacks, and can choose the wrong order."], "structure": {"cell": {"a": 3.997, "c": 7.853}, "sites": [["Y", "1a", 0, 0, 0], ["Y", "1b", 0.5, 0.5, 0.2952], ["Ta", "2c", 0.5, 0, 0.6521], ["Ge", "1a", 0, 0, 0.4083], ["Si", "1b", 0.5, 0.5, 0.8848]], "relaxed_in": "r²SCAN", "starting_structure": "a calculated one from the Open Quantum Materials Database"}, "values": {"unscreened_plasma_energy_of_free_electrons_eV": 3.48, "least_unscreened_plasma_energy_over_polarisations_eV": 2.02, "polarisation_of_plasmon_and_onset": "across c", "lowest_plasmon_eV": 16.75, "interband_onset_eV": null, "reflectance_percent": {"450 nm": 48, "550 nm": 46, "633 nm": 48, "650 nm": 48}, "permittivity_at_633_nm": {"ε1": 6.8, "ε2": 19}, "interband_ε2": {"0.5 eV": 24, "0.75 eV": 21, "1 eV": 17, "1.25 eV": 16, "1.5 eV": 17, "2 eV": 18, "3 eV": 16, "5 eV": 8.0}, "colour_CIELAB": {"L*": 74, "a*": 2, "b*": -1, "C*": 2}, "sunlight_absorbed_by_an_opaque_piece_percent": 51, "daylight_through_a_10_nm_film_percent": 26, "width_of_hyperbolic_range_eV": 0.0, "absorption_of_a_small_sphere_in_water_um2_per_um3": {"400 to 700 nm": 12, "700 to 1350 nm": 5.6}, "mean_interband_ε2_from_800_to_2500_nm": 19}, "ground_state": {"method": "r²SCAN", "program": "dft", "energy_above_hull_meV_per_atom": 45, "magnetic_order": "ferromagnetic"}, "notes_on_the_results": {"notes": ["The free electrons' plasma energy is 3.48 eV (4.0 across c and 2.0 along c). The plasmon is given for light polarised across c, where the crystal conducts best. That polarisation's ε₁ first rises through zero at 0.99 eV, but with an ε₂ of 19 that is too damped to count as a plasmon. The lowest zero that is sharp, or has little loss, is the plasmon at 16.75 eV.", "Up to 8 eV, the mean ε₂ of the transitions between bands has local peaks of 19 at 1.8 eV and 9.3 at 7.3 eV. For light polarised across c, the ε₂ of the transitions between bands is already over 1 at 0.3 eV, the lowest energy that is looked at, so no onset is given. A clear window, in which it stays under 1 just above the plasmon, is looked for only where the plasmon lies under 5 eV.", "The absorption of a small sphere of it in water has no strong, clear peak between 0.5 and 5 eV, but rises to 50 μm² per μm³ by 5 eV. The sphere's plasmon needs ε₁ near −3.5 and a small ε₂.", "From 5.29 eV to 7.29 eV, ε₁ is negative for one polarisation and positive for another, and that is the widest of several such stretches. But to count as hyperbolic it has to be larger in size than ε₂ in both, and no such range is 0.05 eV wide. Within that stretch it comes nearest at 6.20 eV, where ε is −1.2 + 7.3i across c and 3.1 + 7.3i along c."]}, "run_times": {"this_property": ["r²SCAN single point with independent-particle optics (6 atoms, 784 k-points, 196-point k-mesh for the optics, 92 bands, k·p interpolation between the k-points, spin-polarised): 74 s on 4 vCPUs (AMD EPYC)."]}}